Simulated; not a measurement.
{"formula": "Ba2Ga4SnGe3", "space_group": "P-4m2", "property": "band gap", "method": {"name": "HSE06, without phonons or spin–orbit coupling", "program": "dft", "known_error": "In our tests HSE06 closed several narrow gaps, of up to 0.3 eV, and an optical one of 0.75 eV. A zero can also be false where the real crystal has a lower symmetry."}, "notes": ["The remaining notes are on the crystal's structure and ground state.", "r²SCAN puts grey tin, the reference for Sn, about 0.1 eV per atom too far below white tin, the metal (against the real difference in Mehl et al., arXiv:2010.07168). So a metal's formation energy can be about 0.1 eV too high for each Sn atom, as our fit to measured intermetallics also finds, with a wide scatter. That changes its energy above the hull only where elemental Sn is a competing phase."], "structure": {"cell": {"a": 4.895, "c": 10.057}, "sites": [["Ba", "2g", 0, 0.5, 0.2434], ["Ga", "1a", 0, 0, 0], ["Ga", "1b", 0.5, 0.5, 0], ["Ga", "2g", 0, 0.5, 0.6277], ["Sn", "1c", 0.5, 0.5, 0.5], ["Ge", "1d", 0, 0, 0.5], ["Ge", "2g", 0, 0.5, 0.8838]], "relaxed_in": "r²SCAN", "starting_structure": "a calculated one from the Alexandria database"}, "values": {"band_gap_eV": 0.0, "band_gap_with_spin_orbit_eV": null}, "ground_state": {"method": "r²SCAN", "program": "dft", "energy_above_hull_meV_per_atom": 92, "band_gap_eV": 0.0, "band_gap_with_spin_orbit_eV": 0.0, "magnetic_order": "none"}, "notes_on_the_results": {"notes": ["HSE06 with spin–orbit coupling wasn't run, since so plain a metal would have no gap with it either."]}, "run_times": {"this_property": ["HSE06 single point with band energies (10 atoms, 64 k-points, bands at 6 k-points): 38 s on 16 vCPUs (AMD EPYC)."]}}